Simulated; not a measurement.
{"material": "amorphous Y₀.₈B₀.₂O₁.₅ on GaN", "family": "amorphous insulators on GaN and silicon carbide", "design": {"channel": "GaN", "host": "Y", "guest": "B", "share": 0.2, "nitrogen": 0}, "what": "one periodic stack of amorphous Y₀.₈B₀.₂O₁.₅ and GaN(0001), with two interfaces", "formula": "Ga120Y35B9H18N120O75", "method": "Quenched from the melt with the learned potential PET-MAD, and partly relaxed in r²SCAN with the channel's inner planes held. The barriers use this stack's line-up, HSE06 edges for the channel, and dielectric-dependent PBE0 edges for the vibrating glass. The channel is two mirrored halves, whose backs are capped with hydrogen and face each other across a gap.", "check_against_measurements": {"summary": "Barriers for holes were compared with 18 photoemission values from three groups, mostly of simple oxides on GaN. A change of insulator within one group's values was 0.63 eV off, against 1.03 eV for predicting no change, but among the metal oxides alone it was hardly better than predicting no change. Barriers for electrons failed the same check (1.6 eV off, no better than no change), and oxynitrides, the interface's own dipole and the other properties are unchecked.", "properties": {"barrier for holes": {"bar": "missed, with an error in a change of 0.63 eV, where 0.5 was allowed and predicting no change gives 1.03", "least_change_taken_as_resolved": "0.65 eV"}}, "failed": {"barrier for electrons": "an error in a change of 1.63 eV, against a bar of 0.50 and 1.60 for predicting no change"}}, "known_limit": "Against 12 measured cases on GaN and SiC, ten of this method's conduction edges were within about 0.8 eV, as often high as low. MgO's was about 3 eV too low, and that of an oxide of Al and Ti 1.5 eV too high. So a change in the barrier for electrons between insulators was no better than predicting none.", "caveats": ["By our own rule, a cell is partly crystallised if its cations' strongest Bragg peak is over half a perfect crystal's. Glassy ones have 0.15 to 0.4 of it, and some lie between.", "The hybrid's gaps of these glasses can miss those of real films by about 2 eV either way. Silica's is 9.9 eV against a measured 8.9 (Afanas'ev and Stesmans, 2000), and MgO's barriers on GaN are 2.3 eV for holes and 0.1 for electrons, against a measured 1.2 and 2.8 (Supardan and colleagues, 2019)."], "quench_ps": 14.1, "partly_crystallised": false, "strongest_bragg_peak_of_the_cations": 0.234, "barriers_ev": {"electrons": 1.967, "holes": 0.978}, "r2scan_gap_at_one_k_point_ev": 2.072, "largest_force_left_ev_angstrom": 0.741, "structure_from_learned_potential": {"lattice_angstrom": [[9.567, 5.524, 0.0], [-9.567, 5.524, 0.0], [0.0, 0.0, 45.721]], "sites_fractional": [["Ga", 0.0009, 0.5, 0.609], ["Ga", 0.1708, 0.8348, 0.6155], ["Ga", 0.0067, 0.0011, 0.6172], ["Ga", 0.1668, 0.3328, 0.6117], ["Ga", 0.3329, 0.6635, 0.6143], ["Ga", 0.3386, 0.1726, 0.6126], ["Ga", 0.5029, 0.5, 0.6097], ["Ga", 0.6656, 0.8263, 0.613], ["Ga", 0.5049, 0.9984, 0.6139], ["Ga", 0.6696, 0.3354, 0.6151], ["Ga", 0.8363, 0.6671, 0.6163], ["Ga", 0.8419, 0.1734, 0.614], ["N", 0.1706, 0.6703, 0.5995], ["N", 0.338, 0.0014, 0.6008], ["N", 0.1664, 0.1654, 0.5996], ["N", 0.3339, 0.499, 0.5989], ["N", 0.5009, 0.8297, 0.5997], ["N", 0.5058, 0.3351, 0.5985], ["N", 0.6721, 0.6666, 0.5986], ["N", 0.8356, 0.9994, 0.603], ["N", 0.6718, 0.1682, 0.6007], ["N", 0.8329, 0.5014, 0.5997], ["N", 0.004, 0.8351, 0.6012], ["N", 0.0017, 0.3325, 0.5971], ["Ga", 0.1681, 0.6684, 0.5567], ["Ga", 0.3337, 0.9996, 0.5575], ["Ga", 0.166, 0.1657, 0.557], ["Ga", 0.3329, 0.5002, 0.5564], ["Ga", 0.4999, 0.8327, 0.557], ["Ga", 0.5011, 0.333, 0.5563], ["Ga", 0.6685, 0.6671, 0.5564], ["Ga", 0.8344, 0.0002, 0.558], ["Ga", 0.6676, 0.1673, 0.5575], ["Ga", 0.8319, 0.5004, 0.557], ["Ga", 0.0004, 0.8335, 0.5581], ["Ga", 0.9998, 0.3325, 0.5555], ["N", 0.0, 0.5, 0.5429], ["N", 0.1667, 0.8333, 0.5429], ["N", 0.0, 0.0, 0.5429], ["N", 0.1667, 0.3333, 0.5429], ["N", 0.3333, 0.6667, 0.5429], ["N", 0.3333, 0.1667, 0.5429], ["N", 0.5, 0.5, 0.5429], ["N", 0.6667, 0.8333, 0.5429], ["N", 0.5, 0.0, 0.5429], ["N", 0.6667, 0.3333, 0.5429], ["N", 0.8333, 0.6667, 0.5429], ["N", 0.8333, 0.1667, 0.5429], ["Ga", 0.0, 0.5, 0.5001], ["Ga", 0.1667, 0.8333, 0.5001], ["Ga", 0.0, 0.0, 0.5001], ["Ga", 0.1667, 0.3333, 0.5001], ["Ga", 0.3333, 0.6667, 0.5001], ["Ga", 0.3333, 0.1667, 0.5001], ["Ga", 0.5, 0.5, 0.5001], ["Ga", 0.6667, 0.8333, 0.5001], ["Ga", 0.5, 0.0, 0.5001], ["Ga", 0.6667, 0.3333, 0.5001], ["Ga", 0.8333, 0.6667, 0.5001], ["Ga", 0.8333, 0.1667, 0.5001], ["N", 0.1667, 0.6667, 0.4861], ["N", 0.3333, 1.0, 0.4861], ["N", 0.1667, 0.1667, 0.4861], ["N", 0.3333, 0.5, 0.4861], ["N", 0.5, 0.8333, 0.4861], ["N", 0.5, 0.3333, 0.4861], ["N", 0.6667, 0.6667, 0.4861], ["N", 0.8333, 1.0, 0.4861], ["N", 0.6667, 0.1667, 0.4861], ["N", 0.8333, 0.5, 0.4861], ["N", 0.0, 0.8333, 0.4861], ["N", 1.0, 0.3333, 0.4861], ["Ga", 0.1667, 0.6667, 0.4433], ["Ga", 0.3333, 1.0, 0.4433], ["Ga", 0.1667, 0.1667, 0.4433], ["Ga", 0.3333, 0.5, 0.4433], ["Ga", 0.5, 0.8333, 0.4433], ["Ga", 0.5, 0.3333, 0.4433], ["Ga", 0.6667, 0.6667, 0.4433], ["Ga", 0.8333, 1.0, 0.4433], ["Ga", 0.6667, 0.1667, 0.4433], ["Ga", 0.8333, 0.5, 0.4433], ["Ga", 0.0, 0.8333, 0.4433], ["Ga", 1.0, 0.3333, 0.4433], ["N", 0.0, 0.5, 0.4293], ["N", 0.1667, 0.8333, 0.4293], ["N", 0.0, 0.0, 0.4293], ["N", 0.1667, 0.3333, 0.4293], ["N", 0.3333, 0.6667, 0.4293], ["N", 0.3333, 0.1667, 0.4293], ["N", 0.5, 0.5, 0.4293], ["N", 0.6667, 0.8333, 0.4293], ["N", 0.5, 0.0, 0.4293], ["N", 0.6667, 0.3333, 0.4293], ["N", 0.8333, 0.6667, 0.4293], ["N", 0.8333, 0.1667, 0.4293], ["Ga", 0.0, 0.5, 0.3865], ["Ga", 0.1667, 0.8333, 0.3865], ["Ga", 0.0, 0.0, 0.3865], ["Ga", 0.1667, 0.3333, 0.3865], ["Ga", 0.3333, 0.6667, 0.3865], ["Ga", 0.3333, 0.1667, 0.3865], ["Ga", 0.5, 0.5, 0.3865], ["Ga", 0.6667, 0.8333, 0.3865], ["Ga", 0.5, 0.0, 0.3865], ["Ga", 0.6667, 0.3333, 0.3865], ["Ga", 0.8333, 0.6667, 0.3865], ["Ga", 0.8333, 0.1667, 0.3865], ["N", 0.1667, 0.6667, 0.3725], ["N", 0.3333, 1.0, 0.3725], ["N", 0.1667, 0.1667, 0.3725], ["N", 0.3333, 0.5, 0.3725], ["N", 0.5, 0.8333, 0.3725], ["N", 0.5, 0.3333, 0.3725], ["N", 0.6667, 0.6667, 0.3725], ["N", 0.8333, 1.0, 0.3725], ["N", 0.6667, 0.1667, 0.3725], ["N", 0.8333, 0.5, 0.3725], ["N", 0.0, 0.8333, 0.3725], ["N", 1.0, 0.3333, 0.3725], ["H", 0.3333, 1.0, 0.3501], ["H", 0.1667, 0.1667, 0.3501], ["H", 0.3333, 0.5, 0.3501], ["H", 0.5, 0.8333, 0.3501], ["H", 0.6667, 0.6667, 0.3501], ["H", 0.6667, 0.1667, 0.3501], ["H", 0.8333, 0.5, 0.3501], ["H", 0.0, 0.8333, 0.3501], ["H", 1.0, 0.3333, 0.3501], ["Ga", 0.9984, 0.5039, 0.9993], ["Ga", 0.1742, 0.8393, 0.0068], ["Ga", 0.9984, 0.9986, 0.9976], ["Ga", 0.1655, 0.3349, 0.999], ["Ga", 0.333, 0.6666, 0.9987], ["Ga", 0.3344, 0.172, 0.9973], ["Ga", 0.4978, 0.5041, 0.0016], ["Ga", 0.6692, 0.8346, 0.9991], ["Ga", 0.5086, 0.0018, 0.9985], ["Ga", 0.6656, 0.3364, 0.0019], ["Ga", 0.8317, 0.6641, 0.001], ["Ga", 0.8403, 0.1691, 0.0005], ["N", 0.1677, 0.6689, 0.0141], ["N", 0.342, 0.0077, 0.0125], ["N", 0.1655, 0.1663, 0.0123], ["N", 0.3276, 0.4994, 0.0144], ["N", 0.4997, 0.8331, 0.0135], ["N", 0.4958, 0.3338, 0.0144], ["N", 0.6687, 0.6695, 0.015], ["N", 0.836, 0.0016, 0.0139], ["N", 0.6718, 0.1688, 0.0135], ["N", 0.8345, 0.501, 0.0156], ["N", 0.0036, 0.8351, 0.0138], ["N", 0.0023, 0.3385, 0.0139], ["Ga", 0.1668, 0.665, 0.0573], ["Ga", 0.3369, 0.0036, 0.0569], ["Ga", 0.1665, 0.1667, 0.0556], ["Ga", 0.3321, 0.4996, 0.0567], ["Ga", 0.5001, 0.8331, 0.0561], ["Ga", 0.4991, 0.3334, 0.0568], ["Ga", 0.6668, 0.6673, 0.057], ["Ga", 0.8336, 0.9999, 0.0565], ["Ga", 0.6679, 0.1669, 0.0565], ["Ga", 0.8339, 0.5002, 0.0573], ["Ga", 0.9989, 0.8337, 0.0572], ["Ga", 0.0006, 0.334, 0.0566], ["N", 0.0, 0.5, 0.0708], ["N", 0.1667, 0.8333, 0.0708], ["N", 0.0, 0.0, 0.0708], ["N", 0.1667, 0.3333, 0.0708], ["N", 0.3333, 0.6667, 0.0708], ["N", 0.3333, 0.1667, 0.0708], ["N", 0.5, 0.5, 0.0708], ["N", 0.6667, 0.8333, 0.0708], ["N", 0.5, 0.0, 0.0708], ["N", 0.6667, 0.3333, 0.0708], ["N", 0.8333, 0.6667, 0.0708], ["N", 0.8333, 0.1667, 0.0708], ["Ga", 0.0, 0.5, 0.1136], ["Ga", 0.1667, 0.8333, 0.1136], ["Ga", 0.0, 0.0, 0.1136], ["Ga", 0.1667, 0.3333, 0.1136], ["Ga", 0.3333, 0.6667, 0.1136], ["Ga", 0.3333, 0.1667, 0.1136], ["Ga", 0.5, 0.5, 0.1136], ["Ga", 0.6667, 0.8333, 0.1136], ["Ga", 0.5, 0.0, 0.1136], ["Ga", 0.6667, 0.3333, 0.1136], ["Ga", 0.8333, 0.6667, 0.1136], ["Ga", 0.8333, 0.1667, 0.1136], ["N", 0.1667, 0.6667, 0.1276], ["N", 0.3333, 1.0, 0.1276], ["N", 0.1667, 0.1667, 0.1276], ["N", 0.3333, 0.5, 0.1276], ["N", 0.5, 0.8333, 0.1276], ["N", 0.5, 0.3333, 0.1276], ["N", 0.6667, 0.6667, 0.1276], ["N", 0.8333, 1.0, 0.1276], ["N", 0.6667, 0.1667, 0.1276], ["N", 0.8333, 0.5, 0.1276], ["N", 0.0, 0.8333, 0.1276], ["N", 1.0, 0.3333, 0.1276], ["Ga", 0.1667, 0.6667, 0.1704], ["Ga", 0.3333, 1.0, 0.1704], ["Ga", 0.1667, 0.1667, 0.1704], ["Ga", 0.3333, 0.5, 0.1704], ["Ga", 0.5, 0.8333, 0.1704], ["Ga", 0.5, 0.3333, 0.1704], ["Ga", 0.6667, 0.6667, 0.1704], ["Ga", 0.8333, 1.0, 0.1704], ["Ga", 0.6667, 0.1667, 0.1704], ["Ga", 0.8333, 0.5, 0.1704], ["Ga", 0.0, 0.8333, 0.1704], ["Ga", 1.0, 0.3333, 0.1704], ["N", 0.0, 0.5, 0.1844], ["N", 0.1667, 0.8333, 0.1844], ["N", 0.0, 0.0, 0.1844], ["N", 0.1667, 0.3333, 0.1844], ["N", 0.3333, 0.6667, 0.1844], ["N", 0.3333, 0.1667, 0.1844], ["N", 0.5, 0.5, 0.1844], ["N", 0.6667, 0.8333, 0.1844], ["N", 0.5, 0.0, 0.1844], ["N", 0.6667, 0.3333, 0.1844], ["N", 0.8333, 0.6667, 0.1844], ["N", 0.8333, 0.1667, 0.1844], ["Ga", 0.0, 0.5, 0.2272], ["Ga", 0.1667, 0.8333, 0.2272], ["Ga", 0.0, 0.0, 0.2272], ["Ga", 0.1667, 0.3333, 0.2272], ["Ga", 0.3333, 0.6667, 0.2272], ["Ga", 0.3333, 0.1667, 0.2272], ["Ga", 0.5, 0.5, 0.2272], ["Ga", 0.6667, 0.8333, 0.2272], ["Ga", 0.5, 0.0, 0.2272], ["Ga", 0.6667, 0.3333, 0.2272], ["Ga", 0.8333, 0.6667, 0.2272], ["Ga", 0.8333, 0.1667, 0.2272], ["N", 0.1667, 0.6667, 0.2412], ["N", 0.3333, 1.0, 0.2412], ["N", 0.1667, 0.1667, 0.2412], ["N", 0.3333, 0.5, 0.2412], ["N", 0.5, 0.8333, 0.2412], ["N", 0.5, 0.3333, 0.2412], ["N", 0.6667, 0.6667, 0.2412], ["N", 0.8333, 1.0, 0.2412], ["N", 0.6667, 0.1667, 0.2412], ["N", 0.8333, 0.5, 0.2412], ["N", 0.0, 0.8333, 0.2412], ["N", 1.0, 0.3333, 0.2412], ["H", 0.3333, 1.0, 0.2635], ["H", 0.1667, 0.1667, 0.2635], ["H", 0.3333, 0.5, 0.2635], ["H", 0.5, 0.8333, 0.2635], ["H", 0.6667, 0.6667, 0.2635], ["H", 0.6667, 0.1667, 0.2635], ["H", 0.8333, 0.5, 0.2635], ["H", 0.0, 0.8333, 0.2635], ["H", 1.0, 0.3333, 0.2635], ["O", 0.3294, 0.6531, 0.6546], ["O", 0.2937, 0.678, 0.7094], ["Y", 0.0378, 0.3071, 0.8673], ["Y", 0.2279, 0.9215, 0.8749], ["O", 0.6014, 0.5696, 0.7906], ["Y", 0.5478, 0.1584, 0.7472], ["O", 0.6711, 0.8436, 0.9598], ["O", 0.0789, 0.7044, 0.9002], ["B", 0.5834, 0.0387, 0.9315], ["O", 0.4744, 0.476, 0.9054], ["O", 0.541, 0.0197, 0.9591], ["O", 0.3389, 0.1245, 0.9073], ["Y", 0.0253, 0.8047, 0.9383], ["O", 0.9842, 0.9688, 0.9582], ["B", 0.2763, 0.4695, 0.7975], ["O", 0.6321, 0.4238, 0.7263], ["B", 0.4707, 0.8877, 0.8942], ["O", 0.9596, 0.4038, 0.9005], ["Y", 0.81, 0.3323, 0.935], ["O", 0.8047, 0.9873, 0.6984], ["Y", 0.5544, 0.7272, 0.8033], ["O", 0.5252, 0.3933, 0.8461], ["O", 0.8577, 0.9336, 0.8688], ["O", 0.8321, 0.674, 0.6559], ["O", 0.2794, 0.3686, 0.781], ["O", 0.9966, 0.5086, 0.9594], ["O", 0.5044, 0.9846, 0.7843], ["Y", 0.31, 0.9729, 0.8029], ["O", 0.0892, 0.9897, 0.7168], ["O", 0.8803, 0.1828, 0.9585], ["O", 0.3654, 0.753, 0.8986], ["O", 0.5454, 0.7469, 0.7541], ["Y", 0.0084, 0.8112, 0.7549], ["O", 0.2322, 0.7848, 0.8341], ["Y", 0.7013, 0.4612, 0.8115], ["Y", 0.0869, 0.5976, 0.7992], ["Y", 0.6268, 0.6045, 0.8703], ["O", 0.9765, 0.6647, 0.716], ["O", 0.4625, 0.9752, 0.8753], ["O", 0.1944, 0.795, 0.7704], ["B", 0.0145, 0.3679, 0.661], ["O", 0.3323, 0.1834, 0.9564], ["Y", 0.1549, 0.5769, 0.9245], ["O", 0.3725, 0.154, 0.7718], ["O", 0.5428, 0.9567, 0.7226], ["O", 0.1798, 0.8364, 0.6567], ["Y", 0.6128, 0.5952, 0.744], ["Y", 0.7317, 0.1545, 0.8088], ["O", 0.489, 0.5254, 0.9627], ["Y", 0.5541, 0.2275, 0.8746], ["Y", 0.2832, 0.4813, 0.688], ["Y", 0.8451, 0.4489, 0.7417], ["O", 0.7523, 0.2485, 0.7213], ["O", 0.4529, 0.1402, 0.7016], ["B", 0.9733, 0.9223, 0.8733], ["B", 0.3104, 0.0796, 0.9365], ["O", 0.9037, 0.6038, 0.7805], ["O", 0.6296, 0.1557, 0.9154], ["Y", 0.6479, 0.5113, 0.9373], ["Y", 0.3737, 0.786, 0.7514], ["O", 0.19, 0.2299, 0.8675], ["Y", 0.7371, 0.9562, 0.7455], ["Y", 0.9331, 0.9943, 0.8205], ["O", 0.7218, 0.2971, 0.8423], ["Y", 0.1038, 0.645, 0.6831], ["Y", 0.4972, 0.6879, 0.933], ["Y", 0.0129, 0.1636, 0.6913], ["O", 0.7007, 0.3061, 0.7796], ["O", 0.8848, 0.2261, 0.6556], ["O", 0.0262, 0.0096, 0.6583], ["Y", 0.3197, 0.2765, 0.8301], ["O", 0.2855, 0.2965, 0.7049], ["O", 0.8067, 0.7871, 0.7368], ["O", 0.5044, 0.5106, 0.651], ["O", 0.3571, 0.1008, 0.8423], ["Y", 0.6776, 0.1663, 0.6803], ["O", 0.1348, 0.3435, 0.6516], ["B", 0.9688, 0.2723, 0.7574], ["O", 0.54, 0.6248, 0.6951], ["O", 0.3174, 0.6615, 0.9591], ["O", 0.7402, 0.9203, 0.7974], ["O", 0.5314, 0.9842, 0.6534], ["O", 0.3448, 0.2031, 0.6515], ["O", 0.3031, 0.6033, 0.7883], ["O", 0.0072, 0.1847, 0.9166], ["O", 0.2268, 0.4759, 0.8933], ["O", 0.8053, 0.6183, 0.8454], ["O", 0.5132, 0.6972, 0.8493], ["O", 0.8395, 0.6599, 0.9614], ["Y", 0.8778, 0.8259, 0.6888], ["O", 0.0053, 0.4814, 0.6487], ["Y", 0.293, 0.6331, 0.856], ["Y", 0.497, 0.823, 0.6835], ["O", 0.0492, 0.4007, 0.6918], ["O", 0.0108, 0.4102, 0.7642], ["O", 0.6373, 0.7692, 0.6539], ["O", 0.2492, 0.941, 0.9433], ["O", 0.1385, 0.3155, 0.9573], ["Y", 0.8296, 0.9448, 0.9237], ["B", 0.0104, 0.2268, 0.9448], ["B", 0.5704, 0.6358, 0.6653], ["O", 0.5829, 0.9265, 0.9146], ["O", 0.6576, 0.3233, 0.6553], ["O", 0.0813, 0.0022, 0.7845], ["O", 0.0519, 0.5006, 0.8427], ["O", 0.6655, 0.3543, 0.9628], ["O", 0.72, 0.4327, 0.9005], ["Y", 0.211, 0.1829, 0.7514], ["O", 0.8493, 0.1635, 0.7692], ["O", 0.7068, 0.7206, 0.9122], ["Y", 0.5112, 0.3482, 0.6845], ["O", 0.0184, 0.9212, 0.9013], ["Y", 0.9103, 0.5356, 0.8718], ["Y", 0.2694, 0.3001, 0.9119], ["Y", 0.2431, 0.0341, 0.6807], ["O", 0.0384, 0.2286, 0.7386], ["O", 0.9206, 0.1759, 0.8303], ["O", 0.2601, 0.4476, 0.8272], ["O", 0.0521, 0.9204, 0.8501]]}, "structure_after_r2scan": {"lattice_angstrom": [[9.567, 5.524, 0.0], [-9.567, 5.524, 0.0], [0.0, 0.0, 45.721]], "sites_fractional": [["Ga", 0.0003, 0.4988, 0.6086], ["Ga", 0.1718, 0.8347, 0.6153], ["Ga", 0.0051, 0.0007, 0.6169], ["Ga", 0.1665, 0.3329, 0.6121], ["Ga", 0.3328, 0.6625, 0.6136], ["Ga", 0.3371, 0.1713, 0.613], ["Ga", 0.5037, 0.4996, 0.6109], ["Ga", 0.6653, 0.826, 0.6134], ["Ga", 0.505, 0.9996, 0.6138], ["Ga", 0.6687, 0.3328, 0.6161], ["Ga", 0.8406, 0.6679, 0.6172], ["Ga", 0.841, 0.1721, 0.6133], ["N", 0.1703, 0.6694, 0.5993], ["N", 0.338, 0.0017, 0.6006], ["N", 0.1659, 0.1657, 0.5998], ["N", 0.335, 0.4977, 0.599], ["N", 0.5015, 0.8301, 0.5998], ["N", 0.5053, 0.3343, 0.5992], ["N", 0.6738, 0.6663, 0.5996], ["N", 0.8343, 0.9981, 0.6025], ["N", 0.6718, 0.168, 0.6003], ["N", 0.8314, 0.5, 0.6], ["N", 0.0051, 0.8359, 0.6011], ["N", 0.0023, 0.3321, 0.5969], ["Ga", 0.1682, 0.6685, 0.5567], ["Ga", 0.3337, 0.9998, 0.5575], ["Ga", 0.1659, 0.1659, 0.5572], ["Ga", 0.3332, 0.4997, 0.5565], ["Ga", 0.5003, 0.8329, 0.5571], ["Ga", 0.5012, 0.3331, 0.5568], ["Ga", 0.6688, 0.667, 0.557], ["Ga", 0.834, 0.9998, 0.5579], ["Ga", 0.6675, 0.1675, 0.5574], ["Ga", 0.8311, 0.5002, 0.5573], ["Ga", 0.0005, 0.8336, 0.5581], ["Ga", 0.0002, 0.3326, 0.5554], ["N", 0.0, 0.5, 0.5429], ["N", 0.1667, 0.8333, 0.5429], ["N", 0.0, 0.0, 0.5429], ["N", 0.1667, 0.3333, 0.5429], ["N", 0.3333, 0.6667, 0.5429], ["N", 0.3333, 0.1667, 0.5429], ["N", 0.5, 0.5, 0.5429], ["N", 0.6667, 0.8333, 0.5429], ["N", 0.5, 0.0, 0.5429], ["N", 0.6667, 0.3333, 0.5429], ["N", 0.8333, 0.6667, 0.5429], ["N", 0.8333, 0.1667, 0.5429], ["Ga", 0.0, 0.5, 0.5001], ["Ga", 0.1667, 0.8333, 0.5001], ["Ga", 0.0, 0.0, 0.5001], ["Ga", 0.1667, 0.3333, 0.5001], ["Ga", 0.3333, 0.6667, 0.5001], ["Ga", 0.3333, 0.1667, 0.5001], ["Ga", 0.5, 0.5, 0.5001], ["Ga", 0.6667, 0.8333, 0.5001], ["Ga", 0.5, 0.0, 0.5001], ["Ga", 0.6667, 0.3333, 0.5001], ["Ga", 0.8333, 0.6667, 0.5001], ["Ga", 0.8333, 0.1667, 0.5001], ["N", 0.1667, 0.6667, 0.4861], ["N", 0.3333, 1.0, 0.4861], ["N", 0.1667, 0.1667, 0.4861], ["N", 0.3333, 0.5, 0.4861], ["N", 0.5, 0.8333, 0.4861], ["N", 0.5, 0.3333, 0.4861], ["N", 0.6667, 0.6667, 0.4861], ["N", 0.8333, 1.0, 0.4861], ["N", 0.6667, 0.1667, 0.4861], ["N", 0.8333, 0.5, 0.4861], ["N", 0.0, 0.8333, 0.4861], ["N", 1.0, 0.3333, 0.4861], ["Ga", 0.1667, 0.6667, 0.4433], ["Ga", 0.3333, 1.0, 0.4433], ["Ga", 0.1667, 0.1667, 0.4433], ["Ga", 0.3333, 0.5, 0.4433], ["Ga", 0.5, 0.8333, 0.4433], ["Ga", 0.5, 0.3333, 0.4433], ["Ga", 0.6667, 0.6667, 0.4433], ["Ga", 0.8333, 1.0, 0.4433], ["Ga", 0.6667, 0.1667, 0.4433], ["Ga", 0.8333, 0.5, 0.4433], ["Ga", 0.0, 0.8333, 0.4433], ["Ga", 1.0, 0.3333, 0.4433], ["N", 0.0, 0.5, 0.4293], ["N", 0.1667, 0.8333, 0.4293], ["N", 0.0, 0.0, 0.4293], ["N", 0.1667, 0.3333, 0.4293], ["N", 0.3333, 0.6667, 0.4293], ["N", 0.3333, 0.1667, 0.4293], ["N", 0.5, 0.5, 0.4293], ["N", 0.6667, 0.8333, 0.4293], ["N", 0.5, 0.0, 0.4293], ["N", 0.6667, 0.3333, 0.4293], ["N", 0.8333, 0.6667, 0.4293], ["N", 0.8333, 0.1667, 0.4293], ["Ga", 0.0, 0.5, 0.3865], ["Ga", 0.1667, 0.8333, 0.3865], ["Ga", 0.0, 0.0, 0.3865], ["Ga", 0.1667, 0.3333, 0.3865], ["Ga", 0.3333, 0.6667, 0.3865], ["Ga", 0.3333, 0.1667, 0.3865], ["Ga", 0.5, 0.5, 0.3865], ["Ga", 0.6667, 0.8333, 0.3865], ["Ga", 0.5, 0.0, 0.3865], ["Ga", 0.6667, 0.3333, 0.3865], ["Ga", 0.8333, 0.6667, 0.3865], ["Ga", 0.8333, 0.1667, 0.3865], ["N", 0.1667, 0.6667, 0.3725], ["N", 0.3333, 1.0, 0.3725], ["N", 0.1667, 0.1667, 0.3725], ["N", 0.3333, 0.5, 0.3725], ["N", 0.5, 0.8333, 0.3725], ["N", 0.5, 0.3333, 0.3725], ["N", 0.6667, 0.6667, 0.3725], ["N", 0.8333, 1.0, 0.3725], ["N", 0.6667, 0.1667, 0.3725], ["N", 0.8333, 0.5, 0.3725], ["N", 0.0, 0.8333, 0.3725], ["N", 1.0, 0.3333, 0.3725], ["H", 0.3333, 1.0, 0.3501], ["H", 0.1667, 0.1667, 0.3501], ["H", 0.3333, 0.5, 0.3501], ["H", 0.5, 0.8333, 0.3501], ["H", 0.6667, 0.6667, 0.3501], ["H", 0.6667, 0.1667, 0.3501], ["H", 0.8333, 0.5, 0.3501], ["H", 0.0, 0.8333, 0.3501], ["H", 1.0, 0.3333, 0.3501], ["Ga", 0.9978, 0.5083, 0.9987], ["Ga", 0.1782, 0.8502, 0.0009], ["Ga", 0.9964, 0.9975, 0.9967], ["Ga", 0.1628, 0.3347, 0.9989], ["Ga", 0.326, 0.6672, 1.0], ["Ga", 0.3346, 0.1735, 0.0001], ["Ga", 0.4948, 0.5069, 0.0014], ["Ga", 0.6694, 0.8393, 0.0003], ["Ga", 0.5056, 0.0055, 0.999], ["Ga", 0.6648, 0.3392, 0.0019], ["Ga", 0.8299, 0.6666, 0.0004], ["Ga", 0.8391, 0.1717, 0.0006], ["N", 0.1641, 0.6756, 0.0135], ["N", 0.3437, 0.0116, 0.0144], ["N", 0.1627, 0.1669, 0.0124], ["N", 0.3246, 0.5, 0.0144], ["N", 0.4976, 0.835, 0.0134], ["N", 0.4966, 0.3391, 0.0146], ["N", 0.6666, 0.6715, 0.0147], ["N", 0.8375, 0.0055, 0.0139], ["N", 0.6712, 0.1711, 0.0133], ["N", 0.8334, 0.5037, 0.0151], ["N", 0.0026, 0.8362, 0.0129], ["N", 0.0015, 0.3417, 0.0134], ["Ga", 0.166, 0.6677, 0.0564], ["Ga", 0.3353, 0.0017, 0.0569], ["Ga", 0.1653, 0.1665, 0.0558], ["Ga", 0.3315, 0.4995, 0.0568], ["Ga", 0.4996, 0.8334, 0.0562], ["Ga", 0.4992, 0.3341, 0.057], ["Ga", 0.667, 0.6674, 0.0569], ["Ga", 0.8344, 0.0006, 0.0565], ["Ga", 0.6674, 0.1668, 0.0565], ["Ga", 0.8341, 0.5009, 0.057], ["Ga", 0.0002, 0.8339, 0.0561], ["Ga", 0.0007, 0.335, 0.0563], ["N", 0.0, 0.5, 0.0708], ["N", 0.1667, 0.8333, 0.0708], ["N", 0.0, 0.0, 0.0708], ["N", 0.1667, 0.3333, 0.0708], ["N", 0.3333, 0.6667, 0.0708], ["N", 0.3333, 0.1667, 0.0708], ["N", 0.5, 0.5, 0.0708], ["N", 0.6667, 0.8333, 0.0708], ["N", 0.5, 0.0, 0.0708], ["N", 0.6667, 0.3333, 0.0708], ["N", 0.8333, 0.6667, 0.0708], ["N", 0.8333, 0.1667, 0.0708], ["Ga", 0.0, 0.5, 0.1136], ["Ga", 0.1667, 0.8333, 0.1136], ["Ga", 0.0, 0.0, 0.1136], ["Ga", 0.1667, 0.3333, 0.1136], ["Ga", 0.3333, 0.6667, 0.1136], ["Ga", 0.3333, 0.1667, 0.1136], ["Ga", 0.5, 0.5, 0.1136], ["Ga", 0.6667, 0.8333, 0.1136], ["Ga", 0.5, 0.0, 0.1136], ["Ga", 0.6667, 0.3333, 0.1136], ["Ga", 0.8333, 0.6667, 0.1136], ["Ga", 0.8333, 0.1667, 0.1136], ["N", 0.1667, 0.6667, 0.1276], ["N", 0.3333, 1.0, 0.1276], ["N", 0.1667, 0.1667, 0.1276], ["N", 0.3333, 0.5, 0.1276], ["N", 0.5, 0.8333, 0.1276], ["N", 0.5, 0.3333, 0.1276], ["N", 0.6667, 0.6667, 0.1276], ["N", 0.8333, 1.0, 0.1276], ["N", 0.6667, 0.1667, 0.1276], ["N", 0.8333, 0.5, 0.1276], ["N", 0.0, 0.8333, 0.1276], ["N", 1.0, 0.3333, 0.1276], ["Ga", 0.1667, 0.6667, 0.1704], ["Ga", 0.3333, 1.0, 0.1704], ["Ga", 0.1667, 0.1667, 0.1704], ["Ga", 0.3333, 0.5, 0.1704], ["Ga", 0.5, 0.8333, 0.1704], ["Ga", 0.5, 0.3333, 0.1704], ["Ga", 0.6667, 0.6667, 0.1704], ["Ga", 0.8333, 1.0, 0.1704], ["Ga", 0.6667, 0.1667, 0.1704], ["Ga", 0.8333, 0.5, 0.1704], ["Ga", 0.0, 0.8333, 0.1704], ["Ga", 1.0, 0.3333, 0.1704], ["N", 0.0, 0.5, 0.1844], ["N", 0.1667, 0.8333, 0.1844], ["N", 0.0, 0.0, 0.1844], ["N", 0.1667, 0.3333, 0.1844], ["N", 0.3333, 0.6667, 0.1844], ["N", 0.3333, 0.1667, 0.1844], ["N", 0.5, 0.5, 0.1844], ["N", 0.6667, 0.8333, 0.1844], ["N", 0.5, 0.0, 0.1844], ["N", 0.6667, 0.3333, 0.1844], ["N", 0.8333, 0.6667, 0.1844], ["N", 0.8333, 0.1667, 0.1844], ["Ga", 0.0, 0.5, 0.2272], ["Ga", 0.1667, 0.8333, 0.2272], ["Ga", 0.0, 0.0, 0.2272], ["Ga", 0.1667, 0.3333, 0.2272], ["Ga", 0.3333, 0.6667, 0.2272], ["Ga", 0.3333, 0.1667, 0.2272], ["Ga", 0.5, 0.5, 0.2272], ["Ga", 0.6667, 0.8333, 0.2272], ["Ga", 0.5, 0.0, 0.2272], ["Ga", 0.6667, 0.3333, 0.2272], ["Ga", 0.8333, 0.6667, 0.2272], ["Ga", 0.8333, 0.1667, 0.2272], ["N", 0.1667, 0.6667, 0.2412], ["N", 0.3333, 1.0, 0.2412], ["N", 0.1667, 0.1667, 0.2412], ["N", 0.3333, 0.5, 0.2412], ["N", 0.5, 0.8333, 0.2412], ["N", 0.5, 0.3333, 0.2412], ["N", 0.6667, 0.6667, 0.2412], ["N", 0.8333, 1.0, 0.2412], ["N", 0.6667, 0.1667, 0.2412], ["N", 0.8333, 0.5, 0.2412], ["N", 0.0, 0.8333, 0.2412], ["N", 1.0, 0.3333, 0.2412], ["H", 0.3333, 1.0, 0.2635], ["H", 0.1667, 0.1667, 0.2635], ["H", 0.3333, 0.5, 0.2635], ["H", 0.5, 0.8333, 0.2635], ["H", 0.6667, 0.6667, 0.2635], ["H", 0.6667, 0.1667, 0.2635], ["H", 0.8333, 0.5, 0.2635], ["H", 0.0, 0.8333, 0.2635], ["H", 1.0, 0.3333, 0.2635], ["O", 0.3355, 0.6497, 0.6534], ["O", 0.2694, 0.6846, 0.7077], ["Y", 0.032, 0.3065, 0.8657], ["Y", 0.2087, 0.9133, 0.8726], ["O", 0.5948, 0.5799, 0.7893], ["Y", 0.5319, 0.1623, 0.748], ["O", 0.6721, 0.8574, 0.961], ["O", 0.0826, 0.7016, 0.8996], ["B", 0.5651, 0.0419, 0.9313], ["O", 0.4608, 0.4107, 0.9023], ["O", 0.5153, 0.0113, 0.9585], ["O", 0.2726, 0.0503, 0.9146], ["Y", 0.0088, 0.788, 0.9376], ["O", 0.9782, 0.9661, 0.9568], ["B", 0.2581, 0.4647, 0.7992], ["O", 0.6134, 0.4259, 0.7269], ["B", 0.4599, 0.8813, 0.8943], ["O", 0.954, 0.4004, 0.8994], ["Y", 0.8011, 0.332, 0.9339], ["O", 0.7937, 0.0033, 0.6979], ["Y", 0.5413, 0.7315, 0.8025], ["O", 0.5076, 0.3912, 0.8429], ["O", 0.8323, 0.9236, 0.8674], ["O", 0.8641, 0.6818, 0.6571], ["O", 0.2664, 0.37, 0.7815], ["O", 0.9871, 0.5117, 0.9584], ["O", 0.4875, 0.9859, 0.7835], ["Y", 0.295, 0.9728, 0.8024], ["O", 0.0686, 0.993, 0.7161], ["O", 0.871, 0.1843, 0.9585], ["O", 0.3671, 0.7421, 0.899], ["O", 0.5244, 0.7483, 0.7538], ["Y", 0.9893, 0.8127, 0.7551], ["O", 0.2172, 0.7824, 0.8331], ["Y", 0.6875, 0.4679, 0.8113], ["Y", 0.075, 0.6001, 0.7987], ["Y", 0.5991, 0.5916, 0.8702], ["O", 0.9562, 0.6642, 0.7177], ["O", 0.4391, 0.9618, 0.8759], ["O", 0.1793, 0.7986, 0.7696], ["B", 0.0088, 0.3646, 0.6605], ["O", 0.3255, 0.1673, 0.9594], ["Y", 0.148, 0.5654, 0.9243], ["O", 0.363, 0.1662, 0.7755], ["O", 0.5309, 0.9599, 0.7217], ["O", 0.1826, 0.8355, 0.6563], ["Y", 0.5912, 0.5966, 0.7429], ["Y", 0.7152, 0.1585, 0.8093], ["O", 0.4777, 0.5277, 0.9623], ["Y", 0.5417, 0.2431, 0.875], ["Y", 0.2676, 0.4877, 0.6886], ["Y", 0.8265, 0.4527, 0.743], ["O", 0.7289, 0.2561, 0.721], ["O", 0.4156, 0.1326, 0.706], ["B", 0.9389, 0.8974, 0.8718], ["B", 0.2758, 0.0441, 0.9447], ["O", 0.8908, 0.6091, 0.7814], ["O", 0.6058, 0.1595, 0.9157], ["Y", 0.628, 0.5008, 0.9369], ["Y", 0.3573, 0.7918, 0.7497], ["O", 0.17, 0.2099, 0.8665], ["Y", 0.7224, 0.9584, 0.745], ["Y", 0.9195, 0.9964, 0.8206], ["O", 0.7063, 0.2994, 0.8433], ["Y", 0.0653, 0.642, 0.6819], ["Y", 0.4924, 0.7078, 0.9376], ["Y", 0.0145, 0.1666, 0.6924], ["O", 0.6863, 0.3113, 0.7805], ["O", 0.8832, 0.2228, 0.654], ["O", 0.0159, 0.0079, 0.658], ["Y", 0.3026, 0.2658, 0.8274], ["O", 0.2686, 0.3025, 0.7058], ["O", 0.7872, 0.7897, 0.7354], ["O", 0.5094, 0.5113, 0.6524], ["O", 0.3434, 0.0976, 0.8431], ["Y", 0.6901, 0.1605, 0.681], ["O", 0.1326, 0.3457, 0.6519], ["B", 0.9488, 0.2706, 0.7576], ["O", 0.519, 0.6307, 0.6953], ["O", 0.3001, 0.6561, 0.9604], ["O", 0.73, 0.9222, 0.7963], ["O", 0.5296, 0.9896, 0.6532], ["O", 0.3361, 0.1951, 0.6522], ["O", 0.2875, 0.601, 0.7914], ["O", 0.9921, 0.1751, 0.9165], ["O", 0.2227, 0.4648, 0.8927], ["O", 0.7837, 0.6133, 0.8475], ["O", 0.4927, 0.6853, 0.8475], ["O", 0.8223, 0.6593, 0.9604], ["Y", 0.858, 0.8305, 0.6877], ["O", 0.0008, 0.4789, 0.6481], ["Y", 0.279, 0.6303, 0.8554], ["Y", 0.4768, 0.8232, 0.6826], ["O", 0.0313, 0.3912, 0.6916], ["O", 0.9931, 0.4095, 0.764], ["O", 0.6406, 0.7704, 0.6551], ["O", 0.2128, 0.9113, 0.9595], ["O", 0.1286, 0.3088, 0.9568], ["Y", 0.8181, 0.9367, 0.9231], ["B", 0.9985, 0.2213, 0.9446], ["B", 0.5575, 0.6361, 0.6661], ["O", 0.575, 0.9342, 0.9146], ["O", 0.6513, 0.3126, 0.6562], ["O", 0.0729, 0.0054, 0.7849], ["O", 0.0396, 0.5002, 0.8416], ["O", 0.66, 0.3543, 0.9628], ["O", 0.7234, 0.4383, 0.9013], ["Y", 0.2019, 0.1861, 0.7514], ["O", 0.8226, 0.1656, 0.7681], ["O", 0.6622, 0.7034, 0.9123], ["Y", 0.4999, 0.3352, 0.685], ["O", 0.9684, 0.8767, 0.9], ["Y", 0.902, 0.5355, 0.8715], ["Y", 0.2463, 0.2763, 0.9117], ["Y", 0.2247, 0.0248, 0.6807], ["O", 0.0205, 0.2229, 0.7406], ["O", 0.9019, 0.1749, 0.83], ["O", 0.2325, 0.4307, 0.8284], ["O", 0.0255, 0.9047, 0.8493]]}, "definitions": "The barrier for holes is the channel's valence edge less the insulator's, and that for electrons is the insulator's conduction edge less the channel's. By our own rule, the glass's valence edge passes over one filled level for every 20 anions, which in oxides usually puts it 0.2 to 0.7 eV under the highest, and with nitrogen can put it further. Its conduction edge passes over up to as many empty levels that are spread over fewer than ten atoms.", "run_times": ["r²SCAN and HSE06 on the channel's crystal (4 atoms): 11 s on 16 vCPUs (Intel Xeon).", "melt, quench and vibrations of the glass with PET-MAD, 6 runs (100 atoms): 907 to 968 s each on 4 vCPUs (Intel Xeon).", "r²SCAN relaxation of the glass in the DFT code, 6 runs (100 atoms): 92 to 464 s each on 16 vCPUs (AMD EPYC, Intel Xeon).", "levels of the glass in the DFT code, once with HSE06 and twice with dielectric-dependent PBE0, 6 runs (100 atoms): 196 to 310 s each on 16 vCPUs (AMD EPYC, Intel Xeon).", "melt and quench of the insulator on the channel with PET-MAD, 10 runs (287 atoms): 517 to 1,696 s each on 16 vCPUs (AMD EPYC, Intel Xeon).", "r²SCAN relaxation of the stack in the DFT code, 10 runs (377 atoms): 477 to 1,384 s each on 16 vCPUs (Intel Xeon)."]}